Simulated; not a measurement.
{"material": "amorphous Ta₅₉Nb₂₃Al₁₈", "family": "amorphous metals", "design": {"base": "Ta", "second": "Nb", "second_percent": 23, "third": "Al", "third_percent": 18, "fourth": null, "fourth_percent": 0}, "nominal_atomic_percent": {"Al": 18.0, "Nb": 23.0, "Ta": 59.0}, "method": "One cell of this glass, which learned potentials quenched from the melt and DFT then relaxed. One cell's values scatter about the glass's. So fast a quench leaves more disorder than a real glass has, and the composition may really crystallise or unmix. VASP then calculated the cells in r²SCAN at one k-point, without spin. A cell counts as relaxed if no force is over 0.15 eV/Å. For the moduli, our DFT code relaxed the atoms of this cell further, to a tolerance of 0.01 eV/Å, in r²SCAN at one k-point, at VASP's volume and with spin treated as in VASP. Atoms moved by up to 1.05 Å, so the moduli are of a slightly different structure from the other values'. Our DFT code then relaxed the atoms again under each of six strains, at ±1%. A cell gives no moduli if an atom then moves by over 0.15 Å. One k-point is coarse for a metal, so a finer mesh could move the moduli either way. The moduli are Voigt's averages, an upper bound. Neighbours are counted within the mean of their solid-angle shells, and their means are over the atoms. The mean bond length averages each kind of bond's median. The formation energy is from the elements' crystals and molecules, whose runs had their own cutoff and k-meshes, with no correction.", "check_against_measurements": {"summary": "Against measurements on amorphous metals, this method's mean error, and its root-mean-square error in a change, were: density 3% high and 9% (31 cases); Young's modulus 9% low and 17% (58 cases, and 2 with no value). Over amorphous materials of all sorts, they were 1% high and 2% for 50 bond lengths, and 1% high and 13% for 53 coordination numbers. No formation energy or thermal conductivity was compared. Magnetisations were compared almost only for alloys rich in Fe, Co and Ni. The spins start parallel, so a dilute alloy can keep a moment here and really be no ferromagnet, as Co₄₅Y₅₅ did, with 0.12 T. Moduli for which DFT relaxed the atoms under strain, as here, weren't compared with measurements. In those that were, a learned potential proposed how the atoms shift, which relaxes them less fully, and so gives stiffer values. So this record's method is probably further below measured moduli, on average, than that comparison shows.", "properties": {"density": {"bar": "missed, with an error in a change of 9%, against a bar of 5.5% and 80% for predicting no change", "least_change_taken_as_resolved": "10%"}, "Young's modulus": {"bar": "unchecked", "least_change_taken_as_resolved": "22%"}}}, "atoms_in_the_cell": {"Al": 18, "Nb": 23, "Ta": 59}, "density_g_per_cm3": 12.239, "youngs_modulus_gpa": 119.124, "mean_coordination": 12.52, "mean_bond_length_angstrom": 2.958, "formation_energy_ev_per_atom": 0.054, "bulk_modulus_gpa": 168.785, "shear_modulus_gpa": 43.087, "failures": [], "structure_from_the_learned_potential": {"cubic_cell_side_angstrom": 12.181, "positions_angstrom": {"Al": [[10.081, 1.089, 1.75], [2.443, 0.519, 8.017], [11.776, 11.77, 0.493], [12.164, 8.479, 3.364], [4.098, 1.649, 10.669], [4.411, 5.975, 4.093], [7.987, 9.216, 6.653], [4.462, 3.443, 5.091], [3.275, 10.701, 4.304], [8.554, 0.241, 3.878], [7.837, 2.555, 1.279], [10.078, 6.544, 11.448], [0.148, 4.862, 10.597], [7.931, 10.184, 11.501], [3.923, 7.396, 6.977], [9.671, 10.85, 5.548], [0.134, 0.237, 10.114], [3.971, 8.77, 11.857]], "Nb": [[5.569, 5.21, 7.37], [5.934, 4.32, 0.055], [1.762, 2.651, 5.322], [2.966, 10.157, 7.166], [10.337, 10.622, 2.801], [11.246, 6.405, 1.923], [10.77, 2.705, 9.079], [5.358, 9.888, 6.174], [10.309, 11.807, 8.105], [3.281, 1.042, 3.276], [9.536, 0.541, 11.179], [11.859, 2.308, 11.825], [1.946, 6.825, 11.827], [10.468, 3.826, 1.137], [0.014, 7.72, 9.968], [5.117, 1.705, 1.25], [5.573, 9.647, 9.814], [6.822, 7.513, 11.704], [2.376, 5.296, 5.792], [9.311, 5.647, 3.753], [0.574, 4.495, 7.62], [6.1, 9.394, 1.269], [3.022, 11.271, 10.23]], "Ta": [[8.319, 3.976, 7.965], [0.995, 10.988, 2.689], [5.257, 0.234, 8.578], [4.284, 6.398, 1.233], [8.029, 1.376, 8.803], [6.826, 1.394, 11.191], [6.263, 4.302, 2.788], [0.018, 1.562, 7.34], [8.323, 5.386, 0.963], [6.551, 7.268, 5.375], [0.715, 10.343, 8.494], [7.093, 11.939, 6.213], [12.09, 4.21, 3.767], [2.619, 5.523, 8.978], [6.197, 2.398, 6.906], [7.609, 5.802, 9.855], [10.667, 10.147, 10.514], [9.598, 8.243, 4.508], [1.381, 9.955, 11.624], [6.297, 7.748, 8.247], [11.19, 0.929, 4.663], [8.728, 6.54, 6.809], [10.487, 5.871, 8.648], [11.688, 6.619, 5.429], [2.15, 0.986, 0.31], [7.573, 9.764, 3.851], [4.777, 8.645, 3.545], [3.255, 4.1, 11.532], [4.275, 0.645, 5.88], [8.989, 8.472, 1.346], [4.712, 6.38, 10.366], [2.28, 8.229, 4.9], [7.839, 10.842, 8.893], [6.473, 1.887, 4.024], [0.003, 9.883, 5.611], [2.394, 8.564, 1.96], [3.493, 10.966, 1.472], [5.32, 11.52, 11.786], [1.16, 7.612, 7.387], [1.769, 6.183, 3.041], [6.89, 7.01, 2.632], [5.819, 3.492, 9.53], [10.523, 3.994, 6.078], [8.787, 8.274, 9.551], [1.589, 2.573, 9.785], [9.014, 1.738, 6.217], [1.425, 12.18, 5.465], [1.082, 4.242, 1.095], [5.654, 11.56, 3.408], [7.431, 4.368, 5.312], [10.61, 8.766, 7.552], [9.321, 2.953, 3.615], [0.519, 1.658, 2.514], [11.666, 8.795, 0.664], [3.484, 3.01, 7.712], [7.643, 11.884, 1.405], [8.826, 3.519, 10.855], [2.831, 8.427, 9.444], [3.41, 3.816, 2.468]]}}, "structure_relaxed_by_dft": {"cubic_cell_side_angstrom": 12.174, "positions_angstrom": {"Al": [[10.12, 1.009, 1.82], [2.43, 0.433, 8.041], [11.716, 11.813, 0.463], [0.027, 8.566, 3.458], [4.11, 1.687, 10.854], [4.478, 5.891, 3.98], [7.997, 9.243, 6.654], [4.489, 3.384, 4.949], [3.166, 10.664, 4.331], [8.576, 0.145, 3.87], [7.857, 2.442, 1.167], [10.442, 6.088, 11.498], [0.419, 4.885, 10.285], [7.907, 10.15, 11.474], [3.971, 7.439, 7.15], [9.753, 10.871, 5.552], [0.152, 0.312, 10.135], [3.953, 8.817, 11.877]], "Nb": [[5.549, 5.188, 7.328], [5.906, 4.266, 0.021], [1.724, 2.804, 5.127], [3.004, 10.125, 7.244], [10.285, 10.474, 2.722], [11.038, 6.48, 2.154], [10.789, 2.746, 9.036], [5.366, 9.927, 6.207], [10.299, 11.826, 8.137], [3.308, 1.043, 3.248], [9.571, 0.691, 11.155], [11.944, 2.465, 11.76], [1.885, 6.946, 11.715], [10.383, 3.729, 1.165], [12.113, 7.794, 9.981], [5.153, 1.677, 1.34], [5.515, 9.635, 9.778], [6.731, 7.457, 11.677], [2.528, 5.366, 5.794], [9.216, 5.642, 3.792], [0.604, 4.451, 7.41], [6.112, 9.298, 1.294], [3.089, 11.3, 10.283]], "Ta": [[8.251, 4.02, 7.953], [0.956, 11.136, 2.68], [5.213, 0.319, 8.604], [4.19, 6.367, 1.192], [8.051, 1.405, 8.761], [6.769, 1.281, 11.073], [6.246, 4.201, 2.686], [0.075, 1.535, 7.335], [8.306, 5.39, 0.884], [6.47, 7.248, 5.414], [0.686, 10.36, 8.584], [7.129, 11.941, 6.247], [12.013, 4.363, 3.765], [2.84, 5.299, 8.792], [6.189, 2.41, 6.872], [7.552, 5.749, 9.861], [10.632, 10.22, 10.579], [9.63, 8.266, 4.568], [1.316, 10.029, 11.633], [6.442, 7.729, 8.319], [11.208, 0.974, 4.55], [8.684, 6.555, 6.799], [10.572, 5.855, 8.552], [11.665, 6.673, 5.495], [2.065, 0.935, 0.384], [7.539, 9.649, 3.875], [4.703, 8.612, 3.583], [3.158, 4.162, 11.628], [4.306, 0.54, 5.881], [8.927, 8.42, 1.252], [4.671, 6.393, 10.312], [2.295, 8.188, 5.048], [7.811, 10.853, 8.923], [6.516, 1.791, 3.989], [0.123, 9.968, 5.708], [2.36, 8.587, 1.987], [3.444, 10.95, 1.512], [5.374, 11.463, 11.935], [1.135, 7.576, 7.514], [1.768, 6.288, 3.126], [6.83, 6.941, 2.61], [5.712, 3.448, 9.503], [10.409, 4.045, 6.07], [8.969, 8.1, 9.785], [1.743, 2.564, 9.694], [9.017, 1.709, 6.181], [1.47, 0.201, 5.423], [0.916, 4.689, 0.948], [5.63, 11.446, 3.422], [7.364, 4.366, 5.228], [10.592, 8.775, 7.624], [9.312, 2.906, 3.608], [0.563, 1.945, 2.433], [11.701, 8.608, 0.681], [3.417, 2.871, 7.454], [7.694, 11.77, 1.429], [8.796, 3.481, 10.827], [2.791, 8.474, 9.509], [3.174, 3.818, 2.493]]}}, "run_times": ["tight r²SCAN relaxation in our DFT code, 6 runs (100 atoms): 45 to 129 s each on 16 vCPUs (AMD EPYC).", "r²SCAN relaxations in our DFT code at a strain of each sign, 31 runs (100 atoms): 70 to 265 s each on 16 vCPUs (AMD EPYC, Intel Xeon)."]}